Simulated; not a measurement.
{"material": "amorphous Si₅₀Al₃₆Ti₁₄ oxide", "nominal_atomic_percent": {"Al": 12.77, "O": 64.54, "Si": 17.73, "Ti": 4.96}, "how_its_cells_were_made": "The learned potential PET-MAD-S 1.6 cooled 6 melts of about 100 atoms (starting temperature 3900 to 4400 K) at 86 to 97 K/ps, with its pressure corrected to DFT's, to 45% of their starting temperature, and then to 300 K in a few ps. VASP, in r²SCAN+rVV10 without spin, then relaxed each glass's atoms and volume at 0 K. Springs kept the hot anions from pairing. So fast a quench leaves more disorder than a real glass has, and the composition may really crystallise or unmix.", "cells": 6, "density": {"method": "The volume that VASP's r²SCAN+rVV10 gave after the learned potential's quench.", "known_error": "It was 4% from the measured density (root mean square) in 45 oxide glasses and dense films.", "g_per_cm3": 2.71}, "thermal_conductivity": {"method": "Calculated by the harmonic theory of Allen and Feldman, in r²SCAN+rVV10 without spin, by our plane-wave PAW DFT code. That relaxed each cell's atoms again at its volume, to 0.003 eV/Å, and found its force constants by perturbation theory, at 500 eV and Γ. They were interpolated to 4×4×4 wavevectors, with the long-ranged forces of the Born charges. A mode's diffusivity sums its couplings to the others by the heat flux, and we gave that sum's delta function a Gaussian's standard deviation of 1.4 to 1.5 meV, which is four spacings of the lower half of the modes. The modes have Bose–Einstein statistics, and the structure is frozen at every temperature. Anharmonicity, the long free paths of sound waves, any electrons' heat and a film's interfaces are left out.", "known_error": "It usually reads low, and it failed its check on films. For about 55 bulk oxide glasses at room temperature, it gave a median 0.8 of the measured value, and 0.65 to 1.1 for eight in ten. About a quarter of those were measured as diffusivities, which we multiplied by our own heat capacities. For 19 oxide and nitride films the median was 0.8 too, but that range was 0.5 to 1.6, and it predicted the changes between one laboratory's films no better than assuming none. In–Zn and In–Ga–Zn oxides read 0.45 to 0.75, and no oxide of Hf or Zr could be checked. Other temperatures are nearly unchecked, and the cold values can be much lower still, as Si₃N₄'s was at 100 K.", "numerical_tests": "In tests on three to fourteen oxide cells each, other k-points, a higher cutoff or HSE06 moved the value at 300 K by under 2%. Twice the atoms moved Al₂O₃'s by 2%, and SiO₂'s by −1 ± 8%. VASP's force constants, with our own sum, agreed within 3% in two cells.", "at_300_k_w_per_m_k": 1.0, "its_standard_error_over_the_cells": 0.04, "by_cell_at_300_k_w_per_m_k": {"1": 0.955, "2": 0.975, "3": 0.922, "4": 1.19, "5": 0.968, "6": 0.999}, "thermal_diffusivity_at_300_k_mm2_per_s": 0.499, "by_temperature_w_per_m_k": {"100 K": 0.47, "150 K": 0.673, "200 K": 0.818, "250 K": 0.923, "300 K": 1.0, "400 K": 1.11, "500 K": 1.17, "600 K": 1.21}}, "minimum_thermal_conductivity": {"method": "Cahill and Pohl's formula, for comparison, with the speeds of sound from Voigt's averages of VASP's r²SCAN+rVV10 elastic constants. For those a learned potential proposed how the ions follow a strain.", "known_error": "For about 75 oxides and nitrides, the value at 300 K was a median 1.0 times the measured one, and 0.7 to 1.6 for eight in ten. Such cells' Young's moduli average about a fifth under the measured ones, so the speeds are probably a tenth low.", "longitudinal_and_transverse_speeds_km_per_s": [6.32, 3.64], "at_300_k_w_per_m_k": 1.2, "at_high_temperature_w_per_m_k": 1.4}, "thermodynamics": {"method": "Our harmonic sums over the same r²SCAN+rVV10 modes of our DFT code, at constant volume.", "known_error": "They weren't checked against measurements. They leave out anharmonicity, expansion, the glass transition and the configurational entropy.", "heat_capacity_j_per_g_k": {"100 K": 0.256, "150 K": 0.412, "200 K": 0.543, "250 K": 0.652, "300 K": 0.74, "400 K": 0.87, "500 K": 0.955, "600 K": 1.01}, "vibrational_entropy_at_300_k_j_per_k_and_mole_of_atoms": 14.5, "zero_point_energy_mev_per_atom": 95.8}, "vibrations": {"method": "Our sums over the same harmonic r²SCAN+rVV10 modes and Allen–Feldman diffusivities of our DFT code, with the cells pooled. A participation ratio is 1 where all atoms share a mode's energy equally.", "known_error": "They weren't checked against measurements. In four cells of various glasses, VASP's wavenumbers agreed within about 5 cm⁻¹ (root mean square). So small a cell describes the lowest band poorly, and overstates a localised mode's participation ratio.", "columns": ["per cent of the modes", "their mean diffusivity in mm²/s", "per cent of the conductivity at 300 K", "their mean participation ratio at Γ", "per cent of the infrared intensity at Γ, by the Born charges of every cell"], "by_wavenumber_per_cm": {"0 to 100": [4.9, 0.923, 14.4, 0.47, 0.2], "100 to 200": [12.5, 0.708, 27.0, 0.49, 1.0], "200 to 300": [14.1, 0.562, 22.4, 0.47, 3.1], "300 to 400": [13.6, 0.442, 15.3, 0.47, 7.2], "400 to 500": [10.9, 0.344, 8.3, 0.43, 8.7], "500 to 600": [7.8, 0.31, 4.5, 0.37, 7.4], "600 to 700": [7.6, 0.302, 3.5, 0.31, 10.7], "700 to 800": [7.6, 0.247, 2.3, 0.29, 10.5], "800 to 900": [5.0, 0.17, 0.8, 0.15, 12.1], "900 to 1000": [4.4, 0.144, 0.4, 0.12, 11.8], "1000 to 1100": [6.3, 0.186, 0.6, 0.14, 15.0], "1100 to 1200": [4.5, 0.237, 0.4, 0.13, 10.1], "1200 to 1300": [0.9, 0.195, 0.1, 0.04, 2.1]}}, "dielectric_response": {"method": "Perturbation theory in r²SCAN+rVV10 by our DFT code, on a shifted 2×2×2 mesh, with the ions' part from the harmonic modes at Γ. One soft mode can dominate that part in a cell, so these are medians over every cell.", "known_error": "These weren't themselves checked against measurements. In 356 oxide cells both constants were a median 2% above those of a method in VASP, whose static constant erred by about 25% against measured oxides. That one was 1.6 to 1.8 times too high for five of nine films with much La or Zr, and only 0.4 to 0.6 of the four highest measured constants, those of Nb₂O₅, SrTa₂O₆, LaLuO₃ and a bismuth borate.", "electronic_dielectric_constant": 2.66, "static_dielectric_constant": 6.32, "mean_born_charges_e": {"Al": 2.79, "O": -1.76, "Si": 3.32, "Ti": 3.92}}, "run_times": ["r²SCAN+rVV10 relaxation, perturbation theory with a field and Allen–Feldman sums in our DFT code, 6 runs (96 to 104 atoms): 377 to 520 s each on 16 vCPUs (AMD EPYC)."]}